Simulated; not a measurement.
{"formula": "C6H8N10O10", "space_group": "P-1", "property": "relaxed structure and formation energy", "method": {"name": "r²SCAN+rVV10", "program": "dft", "known_error": "On molecular and organic crystals with hydrogen in our tests, none with a Hubbard U, it put 14 formation energies 0.1 eV per atom below their measured enthalpies, and made volumes 5% too small, on average. Its competing phases and elements may have used any of our builds. Put on one zero, their energies agreed within 0.13 meV per atom in nine of ten, but about one magnetic run in fifty ended in another state."}, "notes": ["The hull is built from a list of measured and predicted phases of these elements, in the same method. Most of those were relaxed by a learned potential and then loosely by DFT, which in a few left the potential's cell as it was.", "The formation energy leaves out zero-point energy, which matters with so much hydrogen, and in our tests those of compounds rich in N–H bonds lay 0.06 to 0.19 eV per atom below their measured enthalpies.", "The cohesive energy is relative to free atoms, and not to free molecules.", "An organic compound can lie far above the hull and still keep, since its bonds change only over high barriers.", "The groups are judged by their atoms' distances, and leave out bonds to metals.", "A label such as C1 counts that element's sites, in the structure's order.", "The formation energy is relative to graphite, H₂ molecules, O₂ molecules and N₂ molecules.", "Our list of phases has no other structure of this formula, so none was compared.", "In a crystal of molecules, the gap in r²SCAN+rVV10 was typically 35 to 45% narrower than by G₀W₀ in our tests."], "structure": {"cell": {"a": 6.609, "b": 6.692, "c": 8.065, "alpha": 79.37, "beta": 76.99, "gamma": 72.37}, "sites": [["C", "2i", 0.0565, 0.0533, 0.4279], ["C", "2i", 0.27, 0.2307, 0.2915], ["C", "2i", 0.4275, 0.3494, 0.2621], ["H", "2i", 0.0309, 0.6766, 0.0827], ["H", "2i", 0.0536, 0.329, 0.7046], ["H", "2i", 0.1683, 0.1237, 0.8392], ["H", "2i", 0.2132, 0.359, 0.8277], ["O", "2i", 0.1868, 0.5662, 0.4374], ["O", "2i", 0.2125, 0.1305, 0.4511], ["O", "2i", 0.2839, 0.5691, 0.926], ["O", "2i", 0.3561, 0.8637, 0.9292], ["O", "2i", 0.4898, 0.6444, 0.3297], ["N", "2i", 0.0229, 0.0931, 0.2714], ["N", "2i", 0.1011, 0.284, 0.8213], ["N", "2i", 0.1613, 0.2106, 0.1829], ["N", "2i", 0.3706, 0.5297, 0.3438], ["N", "2i", 0.3959, 0.6956, 0.8682]], "relaxed_in": "r²SCAN+rVV10", "before_relaxation": {"source": "a measured one from the Crystallography Open Database", "space_group": "P-1", "cell": {"a": 6.713, "b": 6.77, "c": 8.138, "alpha": 80.27, "beta": 76.31, "gamma": 74.33}, "sites": [["C", "2i", 0.0562, 0.0547, 0.4271], ["C", "2i", 0.2677, 0.2342, 0.29], ["C", "2i", 0.4256, 0.353, 0.261], ["H", "2i", 0.002, 0.69, 0.0899], ["H", "2i", 0.063, 0.33, 0.7261], ["H", "2i", 0.144, 0.14, 0.824], ["H", "2i", 0.211, 0.328, 0.827], ["O", "2i", 0.1857, 0.5708, 0.4295], ["O", "2i", 0.2096, 0.1351, 0.4496], ["O", "2i", 0.2795, 0.5715, 0.9223], ["O", "2i", 0.3572, 0.8626, 0.9235], ["O", "2i", 0.4904, 0.6464, 0.3275], ["N", "2i", 0.0229, 0.09, 0.2745], ["N", "2i", 0.1055, 0.2739, 0.8245], ["N", "2i", 0.1623, 0.2113, 0.1841], ["N", "2i", 0.3704, 0.5327, 0.3396], ["N", "2i", 0.3953, 0.6944, 0.8654]]}}, "values": {"formation_energy_eV_per_atom": -0.233, "energy_above_hull_meV_per_atom": 554, "cohesive_energy_eV_per_atom": 4.39, "band_gap_eV": 2.56, "gap_is_direct": true, "least_direct_gap_eV": 2.56, "density_g_per_cm3": 1.92, "volume_Å3_per_atom": 9.66, "magnetic_order": "none", "covalent_groups_of_non_metals_per_formula_unit": {"C6N8O10": 1, "NH4": 2}, "dimensions_of_bonding": 0, "is_polar": false, "nearest_neighbours_Å": {"H–N": 1.02, "O–N": 1.23, "C–N": 1.3, "C–O": 1.35}, "neighbours": {"C1 and C2": "1 N at 1.30 Å, 1 O at 1.35 to 1.37 Å and 1 C at 1.43 to 1.45 Å", "C3": "2 N at 1.38 and 1.39 Å and 1 C at 1.45 Å", "H1, H3 and H4": "1 N at 1.03 Å, facing 1 O at 1.89 to 1.95 Å (N–H···O 148 to 172°)", "H2": "1 N at 1.02 Å, facing 1 O at 2.04 Å (N–H···O 150°)", "O1, O3, O4 and O5": "1 N at 1.23 to 1.26 Å", "O2": "2 C at 1.35 and 1.37 Å (102° apart)", "N1 and N3": "1 C at 1.30 Å and 1 N at 1.38 Å (C–N–N 106 to 107°)", "N2": "4 H (1 at 1.02 and 3 at 1.03 Å)", "N4 and N5": "2 O at 1.23 to 1.26 Å and 1 C at 1.38 to 1.39 Å"}, "lowest_mixture_of_other_formulas": [{"formula": "C3H3O3N3", "space_group": "C2/c", "share_of_atoms": 0.353, "formation_energy_eV_per_atom": -0.711, "structure_is_from": "the Materials Project"}, {"formula": "NH4HCO3", "space_group": "Pccn", "share_of_atoms": 0.294, "formation_energy_eV_per_atom": -0.965, "structure_is_from": "the Materials Project"}, {"formula": "N2", "space_group": "P4_2/mnm", "share_of_atoms": 0.176, "formation_energy_eV_per_atom": -0.047, "structure_is_from": "the Materials Project"}, {"formula": "CO2", "space_group": "Pa-3", "share_of_atoms": 0.176, "formation_energy_eV_per_atom": -1.384, "structure_is_from": "the Materials Project"}], "energy_above_that_mixture_meV_per_atom": 554}, "measured": ["Measured at 173 K: a = 6.713 Å, b = 6.770 Å, c = 8.138 Å, α = 80.27°, β = 76.31° and γ = 74.33° (Tian et al., New J. Chem., 2017; COD 7055970). The relaxed volume is 4.4% smaller. In the measured cell, the relaxed fractional coordinates put every atom but H within 0.07 Å of its measured place, and every H within 0.23 Å. A measured place of H is often rough, above all where it was found with X-rays, which hardly see H and put it too near the atom that it is bonded to.", "Measured: volume 10.11 Å³/atom (173 K, diffraction)."], "notes_on_the_results": {"notes": ["DFT reaches this structure both by itself and after a learned potential has taken the relaxation's first steps. No distortion of lower symmetry was looked for, except any that an order of spins or orbitals brings, so the crystal may be unstable against one.", "The strongest bonds, judged by their lengths, form separate C₆O₁₀N₈ and NH₄ groups, and the shortest contact between those is H–O at 1.89 Å. Between atoms other than H it is O–O at 2.79 Å.", "The relaxed crystal is itself among the listed phases, and the Materials Project or the COD lists a sample in its space group.", "No moments survive from a start with parallel spins.", "The band gap is direct, at Γ. The valence bands are as high at the zone-boundary point k = (0.5, 0.5, 0), to within 0.01 eV. Here k is in the reciprocal axes of the conventional cell."]}, "run_times": {"relaxation_and_ground_state": ["The learned potential PET-MAD, first guess at the structure, which DFT may not use (34 atoms): 20 s on 4 vCPUs (AMD EPYC).", "r²SCAN+rVV10 single point, 2 runs (34 atoms, 32 k-points, spin-polarised): 12 to 13 s each on 16 vCPUs (AMD EPYC).", "r²SCAN+rVV10 relaxation, 4 runs (34 atoms): from 12 s (3×3×3 k-mesh, 7 steps) to 26 s (32 k-points, 13 steps) on 16 vCPUs (AMD EPYC), summing to 73 s.", "r²SCAN+rVV10 single point with band energies, 2 runs (34 atoms, 32 k-points): 6 s (bands at 46 k-points) and 17 s (bands at 130 k-points) on 16 vCPUs (AMD EPYC).", "Together these used 34 vCPU-minutes."]}}